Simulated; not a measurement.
{"formula": "RbTeF6", "space_group": "R-3m", "property": "band gap", "method": {"name": "HSE06, without phonons or spin–orbit coupling, but for the values that name the coupling", "program": "dft", "known_error": "We have no test on such magnets, and in our tests on 44 magnetic insulators of 3d metals HSE06 missed the measured gap by 0.7 eV on average."}, "notes": ["Whether the gap is direct is judged in the zone of the magnetic cell, which is 4 times as large as the crystal's primitive cell and folds its bands.", "That is with the moments along c, and is only an estimate, since a magnet's band edges may be other states in the two methods.", "The remaining notes are on the crystal's structure and ground state.", "r²SCAN can choose the wrong magnetic order, or give one to a crystal that really has none."], "caution": "The crystal's structure or ground state is in some doubt; see the notes after the results.", "structure": {"cell": {"a": 7.854, "c": 7.779}, "sites": [["Rb", "3a", 0, 0, 0], ["Te", "3b", 0, 0, 0.5], ["F", "18h", 0.1155, 0.8845, 0.6505]], "relaxed_in": "r²SCAN", "starting_structure": "a calculated one from the Alexandria database"}, "values": {"band_gap_eV": 1.58, "gap_type": "indirect, but nearly direct", "least_direct_gap_eV": 1.59, "band_gap_with_spin_orbit_eV": 1.58, "sizes_of_the_largest_moments_within_atomic_spheres_μB": {"Te": 0.15, "F": 0.12}}, "ground_state": {"method": "r²SCAN", "program": "dft", "energy_above_hull_meV_per_atom": 66, "band_gap_eV": 0.62, "band_gap_with_spin_orbit_eV": 0.62, "magnetic_order": "antiferromagnetic"}, "notes_on_the_results": {"notes": ["Spin–orbit coupling doesn't change the gap in r²SCAN on this structure, and so is taken not to change HSE06's.", "The remaining notes are on the crystal's structure and ground state.", "The crystal's relaxation began in space group C2/m with 8 atoms in the primitive cell, and ended within 0.03 Å of the higher symmetry of space group R-3m.", "Each spin is spread over several atoms or lies between them. The spin density's absolute value adds up to 1.07 μB per formula unit, and the moments within atomic spheres, without their signs, to 0.82. The state that counts as parallel spins has a net moment of 1.00 μB per formula unit.", "By the formula's charges, its Te has a partly filled s shell, so in the real crystal those ions may split into two valences, and have no moments. In our tests the lowest forms of BaBiO₃, SrBiO₃ and BiO₂ had two Bi sites and no moments."]}, "run_times": {"this_property": ["HSE06 single point with band energies (32 atoms, 15 k-points, bands at 5 k-points, spin-polarised): 1.8 min on 16 vCPUs (Intel Xeon)."]}}